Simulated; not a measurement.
{"reaction": "Ta(nBu)Cl4 → TaHCl4 + C4H8", "what": "β-Hydride elimination from nBu in butyltetrachlorotantalum, in the gas", "ligands": {"nBu": "butyl"}, "about": "Each species is calculated as one uncharged molecule in vacuum, in its lowest form found, whatever its form in a real solid, liquid or vapour. Molecules are chosen to fill series, and some have never been made.", "series": ["β-Hydride elimination from X in TaCl4X, in the gas"], "method": {"program": "The DFT code, in Gaussian basis sets, with all electrons and scalar relativity (X2C).", "structures": "Shapes, conformers and spins were searched with the learned potential OrbMol-v2. The lowest few of each spin were then relaxed in PBE0-D3(BJ), which also gave the harmonic vibrations. That used x2c-TZVPPall on C and H, and the energies' basis on other atoms.", "energies": "Single points on those structures, each with a search for lower electronic states, in x2c-TZVPPall (quadruple zeta from K on) with added diffuse functions, and with no counterpoise correction. Open shells are unrestricted, and so is a singlet where that lowers it. Each species has the spin that is lowest in ωB97M-V, which is the main method. ωB97M(2) is a double hybrid.", "CCSD(T)": "On restricted Hartree–Fock orbitals, in x2c-TZVPPall, plus MP2's change on going to x2c-QZVPPall with added diffuse functions. Hf to Hg instead have cc-pwCVTZ-PP and cc-pwCVQZ-PP, with core potentials. The valence is correlated, with any shells just under it, and the rest is frozen. It isn't extrapolated to a complete basis.", "thermal_terms": "An ideal gas at 1 bar, of rigid rotors with PBE0-D3(BJ)'s unscaled harmonic vibrations. The entropy of modes under about 100 cm⁻¹ is damped by Grimme's formula. Only one conformer counts, so entropies and free energies of floppy molecules are rough. All the methods share these terms, and the spin–orbit shift.", "charges_and_bond_orders": "Intrinsic charges and spin populations come from the DFT code's own form of intrinsic atomic orbitals, and bond orders are Wiberg–Mayer indices in similar orbitals.", "spin_orbit_coupling": "Its shift is that of self-consistent two-component PBE0, in a triple-zeta basis with spin–orbit core potentials on heavy atoms. A light degenerate radical has its first-order lowering instead, and a free F, Cl or Br atom has its hydride's shift plus that lowering (an atom's from the DFT code's built-in PBE atom)."}, "check_against_measurements": "This kind of step is unchecked, as the check had no such case. On 16 measured enthalpies of reductive elimination (of H2, CH4, SiH4 or a halogen, mostly from groups 13 and 14), ωB97M-V is off by a mean of 11 kJ/mol (3.7%), and passes the marks that were set beforehand.", "check_of_the_search": "Of 139 random reactions that were searched again, with 2.5 times the effort and other random starts, 0 of 263 species and 2 of 32 saddles came out over 4 kJ/mol lower. The largest fall in a barrier was 41 kJ/mol (13%). The reaction enthalpies moved by a mean of 0.1 kJ/mol (0.04%). That leaves out 1 whose repeat hadn't ended.", "products_less_reactants": {"enthalpy_at_298_K_kJ_per_mol": {"ωB97M-V": 114.1, "PBE0-D3(BJ)": 125.3, "r²SCAN-D4": 118.4, "ωB97M(2)": 120.5, "CCSD(T)": 115.9}, "agreement": "The 5 values agree on its sign. They span 11 kJ/mol, or 10% of ωB97M-V's.", "its_parts_kJ_per_mol": {"ωB97M-V electronic energy": 128.8, "spin–orbit shift": 0.1, "PBE0-D3(BJ) zero-point energy": -14.5, "heating to 298 K": -0.4}, "PBE0-D3(BJ)_entropy_at_298_K_J_per_mol_K": 173, "ωB97M-V_Gibbs_energy_at_1_bar_kJ_per_mol": {"298 K": 63, "500 K": 25, "700 K": -13}, "D3(BJ)_dispersion's_part_of_PBE0's_value_kJ_per_mol": 17.3}, "barrier": {"path": "One step, in the reactant's spin, in which a hydrogen moves from the ligand's β carbon to the centre, through a four-membered ring. No other mechanism was searched, and one may be faster.", "search": "It's the lowest found in 24 tries with the learned potential OrbMol-v2, refined in PBE0-D3(BJ). Only the potential's own saddle, which lies close by, was followed downhill to both sides.", "check_against_measurements": "This reaction counts as unchecked, as the check had too few cases like it. A check on 9 measured activation energies (of β-hydride elimination from alkyls of B, Al and Ga, and of the decay of SiH4, Si2H6 and GeH4) missed its marks, as only 5 gave a saddle in PBE0. With ωB97M-V added for such saddles, 9 of the same cases give one, and ωB97M-V is off by a mean of 10 kJ/mol (6.3%), and most on Si2H6, whose saddle lies under its products. Its changes between like molecules are 83% off, and too few are clear for a verdict.", "notes": ["In enthalpy the saddle lies below the separate products, so parting those takes more than this barrier."], "from_the_separate_reactants_to_the_saddle_without_tunnelling": {"enthalpy_at_298_K_kJ_per_mol": {"ωB97M-V": 83.2, "PBE0-D3(BJ)": 92.0, "r²SCAN-D4": 89.4, "ωB97M(2)": 84.8, "CCSD(T)": 87.1}, "agreement": "The 5 values agree on its sign. They span 9 kJ/mol, or 11% of ωB97M-V's.", "its_parts_kJ_per_mol": {"ωB97M-V electronic energy": 94.6, "spin–orbit shift": 0.7, "PBE0-D3(BJ) zero-point energy": -9.9, "heating to 298 K": -2.1}, "PBE0-D3(BJ)_entropy_at_298_K_J_per_mol_K": -12, "ωB97M-V_Gibbs_energy_at_1_bar_kJ_per_mol": {"298 K": 87, "500 K": 88, "700 K": 89}, "D3(BJ)_dispersion's_part_of_PBE0's_value_kJ_per_mol": -6.6}, "saddle_in_PBE0-D3(BJ)": {"imaginary_wavenumber_cm⁻¹": 86, "breaking": [{"bond": "C–H", "length_Å": 1.902, "order": 0.15}, {"bond": "Ta–C", "length_Å": 2.502, "order": 0.33}], "forming": [{"bond": "Ta–H", "length_Å": 1.763, "order": 0.65}], "moving_hydrogen's_intrinsic_charge_e": -0.16, "centre's_intrinsic_charge_e": 1.25, "atoms_Å": "Ta 0.000 0.000 0.000; C -2.073 -2.143 2.942; C -2.464 -2.295 1.484; C -2.451 -1.041 0.678; C -2.200 -0.990 -0.664; H -2.641 -1.344 3.424; H -2.263 -3.067 3.489; H -1.013 -1.906 3.037; H -3.505 -2.640 1.424; H -1.862 -3.059 0.990; H -2.908 -0.172 1.144; H -0.872 -0.360 1.489; H -2.549 -0.153 -1.253; H -1.916 -1.888 -1.198; Cl -1.181 1.979 0.223; Cl 0.716 -2.174 0.341; Cl 0.111 -0.035 -2.318; Cl 1.929 0.902 0.799"}}, "rates": {"method": "Transition-state theory for this one path, with no tunnelling or recrossing. It's capped where the step or its reverse would outrun the collisions of hard spheres 5 Å across. It's the forward rate alone, in the high-pressure limit, so a small molecule at a reactor's pressure can be far slower, and a surface far faster. The rates aren't checked against measurements, and an error of 10 kJ/mol changes one 8-fold at 300 °C. The methods share their entropies, whose error can be tenfold too, and isn't in the spread.", "200 °C": {"log10_of_the_rate_per_s": {"ωB97M-V": 3.3, "PBE0-D3(BJ)": 2.3, "r²SCAN-D4": 2.6, "ωB97M(2)": 3.1, "CCSD(T)": 2.9}, "spread_across_methods_in_powers_of_ten": 1.0, "in_ωB97M-V": {"set_by": "the saddle", "ΔH_kJ_per_mol": 83, "log10_of_the_prefactor_of_exp(−ΔH/RT)_per_s": 12.4}}, "300 °C": {"log10_of_the_rate_per_s": {"ωB97M-V": 5.0, "PBE0-D3(BJ)": 4.2, "r²SCAN-D4": 4.5, "ωB97M(2)": 4.9, "CCSD(T)": 4.7}, "spread_across_methods_in_powers_of_ten": 0.8, "in_ωB97M-V": {"set_by": "the saddle", "ΔH_kJ_per_mol": 82, "log10_of_the_prefactor_of_exp(−ΔH/RT)_per_s": 12.5}}, "400 °C": {"log10_of_the_rate_per_s": {"ωB97M-V": 6.2, "PBE0-D3(BJ)": 5.6, "r²SCAN-D4": 5.8, "ωB97M(2)": 6.1, "CCSD(T)": 5.9}, "spread_across_methods_in_powers_of_ten": 0.7, "in_ωB97M-V": {"set_by": "the saddle", "ΔH_kJ_per_mol": 82, "log10_of_the_prefactor_of_exp(−ΔH/RT)_per_s": 12.6}}}, "species": [{"species": "Ta(nBu)Cl4", "name": "butyltetrachlorotantalum", "formula": "C4H9Cl4Ta", "spin": "singlet", "starts_relaxed": {"by the learned potential": 32, "by DFT, until clearly higher": 3}, "in_PBE0-D3(BJ)": {"bonds_to_the_centre": [{"ligand": "nBu", "count": 1, "distances_Å": {"Ta–C": 2.134}, "bond_order": 0.91, "relaxed_force_constant_N_per_m": 202, "ligand's_intrinsic_charge_e": -0.19}, {"ligand": "Cl", "count": 2, "distances_Å": {"Ta–Cl": 2.314}, "bond_order": 0.94, "relaxed_force_constant_N_per_m": 221, "ligand's_intrinsic_charge_e": -0.32}, {"ligand": "Cl", "count": 1, "distances_Å": {"Ta–Cl": 2.266}, "bond_order": 1.07, "relaxed_force_constant_N_per_m": 261, "ligand's_intrinsic_charge_e": -0.25}, {"ligand": "Cl", "count": 1, "distances_Å": {"Ta–Cl": 2.285}, "bond_order": 1.02, "relaxed_force_constant_N_per_m": 241, "ligand's_intrinsic_charge_e": -0.28}], "angles_degrees": {"C–Ta–Cl": [86, 116, 119], "Cl–Ta–Cl": [90, 93, 126, 172]}, "centre's_charge_e": {"intrinsic": 1.35, "Bader": 2.52}, "dipole_moment_D": 1.98, "highest_filled_level_eV": -8.26, "orbital_gap_eV": 5.13, "zero_point_energy_kJ_per_mol": 333.8, "entropy_at_298_K_J_per_mol_K": 501, "strongest_harmonic_infrared_bands_[cm⁻¹,km/mol]": [[364, 158], [397, 29], [413, 76], [3044, 58], [3122, 74]], "atoms_Å": "Ta 0.000 0.000 0.000; C -2.510 -2.654 4.128; C -2.546 -2.495 2.619; C -1.485 -1.525 2.111; C -1.526 -1.370 0.589; H -2.680 -1.698 4.629; H -3.275 -3.352 4.473; H -1.540 -3.033 4.461; H -3.532 -2.140 2.303; H -2.399 -3.466 2.136; H -1.634 -0.554 2.594; H -0.499 -1.883 2.428; H -2.497 -0.987 0.269; H -1.355 -2.331 0.101; Cl -1.582 1.659 0.319; Cl 1.395 -1.843 -0.116; Cl 0.157 0.409 -2.224; Cl 1.322 0.923 1.619"}}, {"species": "TaHCl4", "name": "tetrachlorohydridotantalum", "formula": "HCl4Ta", "spin": "singlet", "starts_relaxed": {"by the learned potential": 16, "by DFT, until clearly higher": 3}, "in_PBE0-D3(BJ)": {"bonds_to_the_centre": [{"ligand": "H", "count": 1, "distances_Å": {"Ta–H": 1.722}, "bond_order": 0.84, "relaxed_force_constant_N_per_m": 228, "ligand's_intrinsic_charge_e": -0.16}, {"ligand": "Cl", "count": 2, "distances_Å": {"Ta–Cl": 2.29}, "bond_order": 1.01, "relaxed_force_constant_N_per_m": 252, "ligand's_intrinsic_charge_e": -0.28}, {"ligand": "Cl", "count": 2, "distances_Å": {"Ta–Cl": 2.26}, "bond_order": 1.07, "relaxed_force_constant_N_per_m": 268, "ligand's_intrinsic_charge_e": -0.25}], "angles_degrees": {"Cl–Ta–Cl": [96, 122, 157], "Cl–Ta–H": [78, 119]}, "centre's_charge_e": {"intrinsic": 1.21, "Bader": 2.47}, "dipole_moment_D": 0.45, "highest_filled_level_eV": -8.66, "orbital_gap_eV": 5.42, "zero_point_energy_kJ_per_mol": 33.9, "entropy_at_298_K_J_per_mol_K": 381, "strongest_harmonic_infrared_bands_[cm⁻¹,km/mol]": [[368, 20], [383, 256], [409, 11], [906, 17], [1986, 88]], "atoms_Å": "Ta 0.000 0.000 0.000; H 0.245 1.136 -1.271; Cl 2.252 -0.191 -0.365; Cl -2.119 0.804 -0.321; Cl -0.493 -2.144 -0.519; Cl 0.180 0.693 2.144"}}, {"species": "C4H8", "name": "1-butene", "formula": "C4H8", "smiles": "C=CCC", "spin": "singlet"}], "run_times": ["search over shapes, conformers and spins, with the learned potential OrbMol-v2, 3 runs (6 to 18 atoms): 20 to 57 s each on 4 vCPUs (AMD EPYC, Intel Xeon).", "PBE0-D3(BJ) relaxations and vibrations, in the DFT code (18 atoms): 860 s on 8 vCPUs (AMD EPYC).", "single points in four functionals, with PBE0's charges and bond orders, in the DFT code, 2 runs (18 atoms): 206 to 269 s each on 8 vCPUs (AMD EPYC).", "PBE0-D3(BJ) relaxations and vibrations, in the DFT code, 2 runs (6 to 12 atoms): 38 to 422 s each on 4 vCPUs (AMD EPYC).", "single points in four functionals, with PBE0's charges and bond orders, in the DFT code, 2 runs (6 to 12 atoms): 33 to 115 s each on 4 vCPUs (AMD EPYC).", "PBE0 single points without and with spin–orbit coupling, in the DFT code, 2 runs (18 atoms): 44 to 50 s each on 8 vCPUs (AMD EPYC).", "CCSD(T) in a triple-zeta basis, and MP2 in a quadruple-zeta one, in the DFT code, 2 runs (18 atoms): 700 to 830 s each on 32 vCPUs (AMD EPYC, Intel Xeon).", "PBE0 single points without and with spin–orbit coupling, in the DFT code, 2 runs (6 to 12 atoms): 5 to 10 s each on 4 vCPUs (AMD EPYC).", "CCSD(T) in a triple-zeta basis, and MP2 in a quadruple-zeta one, in the DFT code (6 atoms): 32 s on 16 vCPUs (AMD EPYC).", "CCSD(T) in a triple-zeta basis, and MP2 in a quadruple-zeta one, in the DFT code (12 atoms): 26 s on 8 vCPUs (AMD EPYC).", "search for the saddle point, with the learned potential OrbMol-v2 (18 atoms): 308 s on 4 vCPUs (AMD EPYC).", "PBE0-D3(BJ) saddle search and vibrations, in the DFT code (18 atoms): 479 s on 8 vCPUs (AMD EPYC)."]}